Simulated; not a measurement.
{"formula": "MgS", "space_group": "R3m", "property": "electric field gradients and quadrupole couplings", "method": {"name": "r²SCAN", "program": "dft", "known_error": "In our tests on 74 crystals, 83 quadrupole couplings of various elements lay typically 10% from the measured ones, and within 25% four times in five, though small ones can be far off."}, "notes": ["The gradients are for atoms at rest. Vzz is the tensor's principal value of largest size. A coupling is the size of eQVzz/h, for the isotope's tabulated quadrupole moment Q (Stone, IAEA, INDC(NDS)-0833, 2021). A site's number counts its element's sites in the structure's order.", "The remaining notes are on the crystal's structure and ground state.", "The gap in r²SCAN is typically 20 to 30% too narrow, by our tests."], "structure": {"cell": {"a": 4.019, "c": 29.198}, "sites": [["Mg", "3a", 0, 0, 0], ["Mg", "3a", 0, 0, 0.2217], ["Mg", "3a", 0, 0, 0.4442], ["S", "3a", 0, 0, 0.084], ["S", "3a", 0, 0, 0.306], ["S", "3a", 0, 0, 0.5282]], "relaxed_in": "r²SCAN", "starting_structure": "a calculated one from the Alexandria database"}, "values": {"sites": {"Mg1": {"Vzz_1e21_V_per_m2": 0.047, "asymmetry": 0.0, "Vzz_axis": "along c (towards a neighbouring S)", "isotope": "25Mg", "quadrupole_coupling_size_MHz": 0.224, "highest_NQR_line_MHz": 0.067}, "Mg2": {"Vzz_1e21_V_per_m2": 0.163, "asymmetry": 0.0, "Vzz_axis": "along c (towards a neighbouring S)", "isotope": "25Mg", "quadrupole_coupling_size_MHz": 0.784, "highest_NQR_line_MHz": 0.235}, "Mg3": {"Vzz_1e21_V_per_m2": 0.073, "asymmetry": 0.0, "Vzz_axis": "along c (towards a neighbouring S)", "isotope": "25Mg", "quadrupole_coupling_size_MHz": 0.349, "highest_NQR_line_MHz": 0.105}, "S1": {"Vzz_1e21_V_per_m2": -0.021, "asymmetry": 0.0, "isotope": "33S", "quadrupole_coupling_size_MHz": 0.035, "highest_NQR_line_MHz": 0.017}, "S2": {"Vzz_1e21_V_per_m2": -0.023, "asymmetry": 0.0, "isotope": "33S", "quadrupole_coupling_size_MHz": 0.039, "highest_NQR_line_MHz": 0.02}, "S3": {"Vzz_1e21_V_per_m2": -0.22, "asymmetry": 0.0, "isotope": "33S", "quadrupole_coupling_size_MHz": 0.368, "highest_NQR_line_MHz": 0.184}}}, "ground_state": {"method": "r²SCAN", "program": "dft", "energy_above_hull_meV_per_atom": 26, "magnetic_order": "none"}, "notes_on_the_results": {"notes": ["The remaining notes are on the crystal's structure and ground state.", "The crystal lies 26 meV per atom above another structure of this formula, a measured one (COD 9008672) in space group Fm-3m."]}, "run_times": {"this_property": ["r²SCAN single point with electric field gradients (6 atoms, 392 k-points): 6 s on 4 vCPUs (AMD EPYC)."]}}